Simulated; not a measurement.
{"formula": "AgBi2InS5", "space_group": "Cmc2_1", "property": "point defect", "of": {"defect": "Bi on In's site"}, "method": {"name": "r²SCAN supercell at one k-point, searched from several starting structures in PBEsol, corrected for its size, and set against HSE06's band edges", "program": "VASP 6.6.1, with our DFT code for the band edges and the permittivity, and pydefect 0.10.1 for the correction"}, "notes": ["Charges from +2 to 0 were calculated, in a supercell of 54 atoms whose images lie 10.6 Å apart. There, at one mean-value k-point, away from Γ, VASP relaxed ten defect structures with PBEsol, and then, with r²SCAN, the best at each charge that the defect held. A relaxation stops, often at its first step in the second functional, once it is predicted to gain under 4 meV more in the first or 8 meV in the second, and that gain is counted. One that runs out of steps may have up to 50 meV left. The size correction (after Kumagai and Oba) uses a static permittivity of 16 to 84 by axis.", "Only the nearest neighbours are listed, so longer bonds may be left out.", "The remaining notes are on the crystal's structure and ground state.", "r²SCAN puts Cu's and Ag's filled d levels too high, so such a compound's gap is typically 0.6 to 1.1 eV too narrow, and can close.", "With spin–orbit coupling a gap in r²SCAN is usually too narrow, so it needn't be nearer the real one than the gap without."], "caution": "Some of these results are doubtful; see the notes after them.", "structure": {"cell": {"a": 3.923, "b": 17.691, "c": 12.714}, "sites": [["Ag", "4a", 0, 0.0124, 0], ["Bi", "4a", 0, 0.347, 0.2778], ["Bi", "4a", 0, 0.4047, 0.7338], ["In", "4a", 0, 0.2937, 0.9828], ["S", "4a", 0, 0.0033, 0.6972], ["S", "4a", 0, 0.1453, 0.924], ["S", "4a", 0, 0.2064, 0.329], ["S", "4a", 0, 0.2192, 0.6136], ["S", "4a", 0, 0.4347, 0.9328]], "relaxed_in": "r²SCAN", "starting_structure": "a calculated one from the Alexandria database"}, "values": {"host_band_gap_eV": 1.86, "stable_charges": [0], "further_charges_may_be_stable": true, "transition_levels": [], "formation_energy_with_fermi_level_at_valence_band_top_eV": {"0": -0.1}, "formation_energy_with_fermi_level_in_mid_gap_eV": -0.1, "growth_for_these_energies": {"favours_the_defect": "most", "chemical_potentials_from_elements_at_0_K_eV": {"Bi": -1.07, "In": -2.06}, "in_equilibrium_with": ["the phases into which the crystal would decompose, in its place", "solid Bi₂S₃ from the Materials Project", "solid AgInS₂ from the Materials Project", "solid AgBi₃S₅ from the Materials Project"]}, "opposite_growth": {"chemical_potentials_from_elements_at_0_K_eV": {"Bi": -0.04, "In": -0.93}, "in_equilibrium_with": ["the phases into which the crystal would decompose, in its place", "solid Bi₂S₃ from the Materials Project", "solid AgInS₂ from the Materials Project", "solid AgIn₅S₈ from the Materials Project"], "adds_to_formation_energy_eV": 0.1}}, "ground_state": {"method": "r²SCAN", "program": "our DFT code", "energy_above_hull_meV_per_atom": 46, "magnetic_order": "none"}, "notes_on_the_results": {"notes": ["Aligned by the mean electrostatic potential, HSE06's valence-band top lies 0.47 eV below r²SCAN's, and its conduction-band bottom 0.09 eV above r²SCAN's, whose gap is 1.30 eV with the supercell's settings. These values leave out spin–orbit coupling, which narrows the ground state's gap by 0.33 eV. Unless it is said below, a deep level stays put while those edges move, so its depth changes by that edge's shift.", "The defect is neutral at every Fermi level, with no level in the gap.", "At a charge of 0, it has 6 S at 2.73 to 2.92 Å, where In had 6 S at 2.57 to 2.77 Å.", "These energies put the crystal 46 meV per atom above its competing phases of other formulas, so it is taken as level with them, which narrows the chemical potentials' range or fixes them.", "No run was made at a negative charge, since the search stops where PBEsol shows no level of the defect's own for more electrons, so such a state isn't ruled out."], "on_the_method": {"known_error": "This sort of defect wasn't checked systematically, but donors' levels deeper than 0.1 eV were 0.4 eV from measured ones on average, and anion vacancies' 0.6 eV; formation energies were 0.5 eV off for Schottky and Frenkel pairs, nearly all in halides, and a like calculation of neutral oxygen vacancies was 0.8 eV off."}}, "run_times": {"this_property": ["Our DFT code, r²SCAN single point (18 atoms, 24 k-points): 15 s on 4 vCPUs (AMD EPYC).", "Our DFT code, HSE06 single point with band energies (18 atoms, 60 k-points, bands at 3 k-points): 4.1 min on 32 vCPUs (Intel Xeon).", "Our DFT code, r²SCAN single point with band energies (18 atoms, 81 k-points, bands at 4 k-points): 27 s on 4 vCPUs (AMD EPYC).", "Our DFT code, r²SCAN DFPT Γ-point phonons, permittivity and Born charges with their ground state (18 atoms, 81 k-points, further k-points of its own for the field's response): 2.9 min on 16 vCPUs (AMD EPYC).", "Our DFT code, r²SCAN DFPT Γ-point phonons with their ground state (18 atoms, 240 k-points): 4.5 min on 16 vCPUs (AMD EPYC).", "pydefect, finite-size charge corrections, 5 runs: 2 to 3 s each on 4 vCPUs (AMD EPYC), summing to 14 s.", "Its runs, timed or not, include those on the perfect crystal, and any on an element, but not those behind its hull of competing phases."]}}